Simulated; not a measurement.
{"formula": "Ba12Sb5P2", "space_group": "C2/m", "property": "orbital make-up of the electronic states", "method": {"name": "r²SCAN+rVV10, with Löwdin's projections of the states", "program": "our DFT code", "known_error": "In our tests on 61 crystals, our DFT code and VASP agreed within 0.05 eV on a centre and 1 point on a share nine times in ten, but another choice of orbitals often changes a share by 10 to 60% of itself, and typically moves a centre by 0.1 eV, or by 0.3 for an early metal's d and 0.7 for a metal's p."}, "notes": ["Our DFT code projects the states on free atoms' orbitals, made orthogonal by Löwdin's method, and our own script averages over energy, so counts and shares are approximate.", "A shell's centre is the mean energy of the middle 80% of its filled states, over all its element's atoms, and its marks are the means around their 10% and 90% points. Its count includes its share of the bonds, so a formally empty shell has one too.", "Energies are from the Fermi level, and states are counted down to −17 eV. A shell may have gaps between its marks, so its centre is a mean and needn't be a level. Weight in a distant band can pull a mark far out, and the centre too.", "Densities of states are of both spins, and are converged to about 5%, except beside narrow peaks and in dips. Those at the Fermi level are averaged over about 0.1 eV, so beside a steep edge they take in its tail.", "The rest of the states lies in shells that aren't named, such as most elements' outer s, or in no orbital, as between the atoms. Most metals' empty p shells aren't projected on, so their neighbours' counts and shares take in part of that weight.", "The empty d shell of Ba is projected on for the shares, and not for the counts.", "The d shell of Ba is wide enough to take in part of the neighbours' states, so its weight at the Fermi level can be too high.", "These states are calculated without spin–orbit coupling, which would split Ba 5p and Sb 5p."], "caution": "The crystal's structure or ground state is in some doubt; see the notes after the results.", "values": {"filled_shells": {"Ba 5p": {"electrons_per_atom": 6.0, "centre_eV": -14.57, "lower_mark_eV": -14.8, "upper_mark_eV": -14.3}, "Sb 5s": {"electrons_per_atom": 1.8, "centre_eV": -8.82, "lower_mark_eV": -9.1, "upper_mark_eV": -8.7}, "Sb 5p": {"electrons_per_atom": 5.0, "centre_eV": -2.02, "lower_mark_eV": -2.7, "upper_mark_eV": -1.6}, "P 3p": {"electrons_per_atom": 5.0, "centre_eV": -2.17, "lower_mark_eV": -3.0, "upper_mark_eV": -1.6}}, "states_at_the_fermi_level_per_eV_per_atom": 0.17, "mean_states_per_eV_per_atom_in_ranges_from_the_fermi_level": {"−1.5 to 0 eV": 0.13, "−0.3 to 0 eV": 0.21, "0 to 0.3 eV": 0.42, "0 to 1.5 eV": 0.96}, "shares_at_the_fermi_level_percent": {"Ba 5d": 65, "Sb 5p": 8, "Sb 5s": 2, "P 3p": 2, "the rest": 23}, "states_at_the_fermi_level_per_eV_per_atom_of_its_element": {"Ba 5d": 0.18, "Sb 5s": 0.011, "Sb 5p": 0.054, "P 3p": 0.026}}, "structure": {"cell": {"a": 18.908, "b": 8.967, "c": 11.115, "beta": 106.35}, "sites": [["Ba", "4i", 0.022, 0, 0.3182], ["Ba", "4i", 0.4979, 0, 0.2943], ["Ba", "8j", 0.1484, 0.2536, 0.0709], ["Ba", "8j", 0.1747, 0.2735, 0.5899], ["Sb", "2a", 0, 0, 0], ["Sb", "4i", 0.3032, 0, 0.1414], ["Sb", "4i", 0.3129, 0, 0.6697], ["P", "4h", 0, 0.2503, 0.5]], "relaxed_in": "r²SCAN+rVV10", "starting_structure": "a calculated one from the Alexandria database"}, "ground_state": {"method": "r²SCAN+rVV10", "program": "our DFT code", "energy_above_hull_meV_per_atom": 101, "magnetic_order": "ferromagnetic", "kind_of_order_is_decided_in_this_method": false}, "notes_on_the_results": {"notes": ["Within 1.5 eV of the Fermi level the density of states, per eV and atom and averaged over about 0.1 eV, is highest (1.39) at +0.65 eV. Unaveraged, it is under 0.002, as in a gap or a very light band, from about −1.38 to −0.93 eV.", "The remaining notes are on the crystal's structure and ground state.", "The magnetic order is undecided, since the lowest states are too close to rank with confidence. DFT often gives a metal weak moments that the real one lacks, so this one's may not be real."]}, "run_times": {"this_property": ["Our DFT code, r²SCAN+rVV10 single point with density of states, 2 runs (19 atoms, 100 k-points, 448-point k-mesh for the density of states, spin-polarised): 17 to 26 min each on 16 vCPUs (Intel Xeon).", "Of these, the runs added for the analysis of the shells (methods run: r²SCAN+rVV10) used 6.8 vCPU-hours.", "Of these, the runs added for the analysis of the Fermi level (methods run: r²SCAN+rVV10) used 4.5 vCPU-hours.", "A calculation may also rest on runs that weren't added for it."]}}